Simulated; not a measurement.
{"fragment": "Br2", "formula": "Br2", "face": "Al₃Ta(110)", "about": "Part of a network of reactions for the thermal atomic layer deposition of Al3Ta on itself. The slab was cut from the crystal at rev-vdW-DF2's lattice (a = 3.846, c = 8.550 Å), and is 8.1 Å thick, with its lowest 57% of atoms held and Al outermost. In rev-vdW-DF2 it had the lowest surface energy of 23 endings of 9 low-index faces that aren't polar, each in its smallest cell, at chemical potentials midway between those of the film's equilibria with its two neighbouring solids. In rev-vdW-DF2's tests of this slab with Cl, CO and an adatom, a finer k-mesh than the energies' moved an energy of adsorption by up to 0.01 eV (0.7%), a wider cell (where the site was the same) by 0.01 eV (0.6%), and more held layers by 0.04 eV (2.3%), where the percentages are of those energies' mean size.", "method": "Plane-wave PAW DFT. rev-vdW-DF2 made the structures and vibrations, from starts that learned potentials proposed, and r²SCAN+rVV10, optB88-vdW and RPBE are single points on those structures. optB88-vdW is close kin to rev-vdW-DF2, so their agreement shows little, and RPBE has no dispersion, so it binds large fragments too weakly. A star marks what is adsorbed. Each fragment is alone in its cell on a clean face, where a film that grows is crowded and rough. Energies are electronic, with no zero-point energy unless they say so. The slab is Al66Ta18, with its lowest 48 atoms held, in a cell of 1.40 nm² by 22.5 Å, with a dipole correction. Its k-mesh is 2×2 shifted for structures and 3×3 for energies, which are extrapolated from a Gaussian smearing of 0.2 eV. Each energy had a search for lower electronic states. rev-vdW-DF2's also tested for a magnet, and the other methods have spin only where it found one. Free molecules and solids were relaxed in rev-vdW-DF2 too, in cells and meshes of their own, and each method has one cutoff for them and the slab. Atoms count as bonded within 1.22 times the sum of their covalent radii plus 0.1 Å, and hollows of different stacking aren't told apart. Wavenumbers are with the slab held still, so by the reduced mass the stretch of a bond to one of its atoms is too low, by up to about half where that atom is much the lighter.", "search": "The learned potential PET-MAD relaxed 40 starts, which were made by docking it at random sites. Another learned potential relaxed 48 more starts. DFT relaxed 2 of the proposed structures.", "known_errors": ["Against 9 binding energies of H, O and small molecules on Ru, Rh and Ir, derived from measurements, the mean absolute error was 0.33 eV (29% of the mean size) in rev-vdW-DF2, 0.49 (43%) in r²SCAN+rVV10, 0.33 (29%) in optB88-vdW and 0.29 (25%) in RPBE. In rev-vdW-DF2, all of them were too strong. RPBE's error is mostly that of NH₃ and two alkanes, which it binds too weakly or not at all. In rev-vdW-DF2, 7 differences between them of over 0.2 eV (0.61 on average) were 25% off, and 100% had the right sign. So rev-vdW-DF2 missed our pass mark (0.2 eV and 25%, with differences under 50% off and 85% right in sign). Trends between faces are barely tested. No measured case had a halogen, a precursor or a large ligand, or was on Mo or a compound.", "A random 75 early fragments were searched again, about three times as hard and from another seed. In rev-vdW-DF2 that found a state over 0.1 eV lower (3% of a mean formation energy) in 6 of them, by at most 0.8 eV. The larger ones among them had had about 50 to 65 starts on PET-MAD, where later ones have 112."], "first_starts_that_became_something_else_on_PET-MAD": {"2 Br*": 40}, "outcome": "No minimum was found in which it stays whole. In rev-vdW-DF2 the lowest of its starts relaxed to 2 Br*.", "run_times": ["a search for a fragment's poses with the learned potential PET-MAD (86 atoms): 129 s on 16 vCPUs (AMD EPYC).", "relaxations with a learned potential, and not DFT (86 atoms): 8 s on one shared H100.", "rev-vdW-DF2 relaxation of a slab, 3 runs (84 to 86 atoms): 35 to 120 s each on 16 vCPUs (AMD EPYC, Intel Xeon).", "rev-vdW-DF2 single point on a slab, with a search for lower electronic states, 2 runs (84 atoms): 15 to 180 s each on 16 vCPUs (AMD EPYC).", "r²SCAN+rVV10 single point on a slab, with a search for lower electronic states (84 atoms): 89 s on 16 vCPUs (AMD EPYC).", "optB88-vdW single point on a slab, with a search for lower electronic states (84 atoms): 43 s on 16 vCPUs (AMD EPYC).", "RPBE single point on a slab, with a search for lower electronic states (84 atoms): 25 s on 16 vCPUs (AMD EPYC)."]}